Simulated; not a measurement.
{"property": "energy of a planar fault", "host": "Y", "host_structure": "hcp", "fault": "I2 stacking fault on (0 0 0 1)", "series": ["The I2 stacking fault on (0 0 0 1) in hcp crystals", "Planar faults in hcp Y"], "definition": "The energy is the excess over the perfect crystal, for each unit of the fault's area.", "method": "r²SCAN, with plane waves and PAW, in a periodic cell of 8 atoms with no vacuum, and one fault in its 23 Å. The stacking defines the structure, so none was searched for. The atoms and the cell relaxed along the normal, keeping the threefold symmetry. The plane waves faded out smoothly about a cutoff of 300 eV, with Gaussian smearing of 0.2 eV, and energies are taken to zero width. It was relaxed on 17×17×3 (generalised) k-points, and its energy is on 30×30×6 (generalised). r²SCAN gives the perfect crystal a moment of up to 0.64 μB an atom, though it isn't a magnet, so every run was without spin. PBEsol, RPBE and LDA repeated it as single points on r²SCAN's structures, at 300, 300 and 300 eV. The structures were scaled by 0.978 for PBEsol, 1.006 for RPBE and 0.963 for LDA, which brings the pure host to that functional's own volume. There is no spin–orbit coupling, and no vibration or temperature. Neighbours are listed out to 4.34 Å, or to 1.22 times the nearest one's distance if that is more.", "known_errors": "Against measured intrinsic faults in eight fcc metals, three of them from compilations, the median error was 7% (11 mJ/m²) in r²SCAN, 9% in PBEsol and 21% in RPBE. Other stackings weren't checked, nor any hcp metal but Co. Cells half as long again moved 14 faults' energies by 1.2 mJ/m² (0.5%) on average, and at most by 9 (2.5%). A metal's expansion is an estimate, corrected by the finer mesh's stress and a guessed stiffness, and can differ by 0.05 Å from its relaxed structure's.", "fault_energy_mJ_per_m2": {"r2SCAN": 140, "PBEsol": 61.5, "RPBE": 103, "LDA": 27.1}, "agreement": "The methods agree on the sign. They span 113, or 136% of their mean size.", "at_the_fault_r2SCAN": {"energy_for_each_cell_of_the_plane_meV": 102.2, "area_of_that_cell_ang2": 11.74, "on_the_coarser_mesh_mJ_per_m2": 140, "expansion_along_the_normal_ang": 0.12, "before_relaxing_mJ_per_m2": 146, "layers_by_cubic_or_hexagonal_stacking": "hhhcchhh", "nearest_inequivalent_atoms": [{"element": "Y", "height_ang": -4.35, "stacking": "hexagonal", "neighbours_ang": "3 Y at 3.553, 3 Y at 3.582, 6 Y at 3.682"}, {"element": "Y", "height_ang": -1.47, "stacking": "cubic", "neighbours_ang": "3 Y at 3.582, 3 Y at 3.623, 6 Y at 3.682"}]}, "perfect_crystal_r2SCAN": {"space_group": "P6_3/mmc (194)", "unstrained_cell_to_which_the_indices_refer": {"a_ang": 3.682, "b_ang": 3.682, "c_ang": 5.712, "alpha": 90.0, "beta": 90.0, "gamma": 120.0}, "bulk_modulus_at_fixed_shape_and_sites_GPa": 40, "atoms": [{"element": "Y", "neighbours_ang": "6 Y at 3.561, 6 Y at 3.682"}]}, "structure_r2SCAN": {"space_group": "R-3m (166)", "cell_ang": [[3.682, 0.0, 0.0], [1.841, 3.189, 0.0], [-1.841, -1.063, 22.965]], "atoms_ang": ["Y 0.000 0.000 -0.058", "Y 1.841 1.063 2.800", "Y 0.000 0.000 5.647", "Y 1.841 1.063 8.530", "Y 3.682 2.126 11.463", "Y 0.000 0.000 14.346", "Y 3.682 2.126 17.193", "Y 0.000 0.000 20.051"]}, "run_times": ["r²SCAN relaxation of the perfect crystal, in the DFT code (2 atoms): 30 s on 8 vCPUs (AMD EPYC).", "r²SCAN relaxation of a fault, with single points of it and of the perfect crystal, in the DFT code (8 atoms): 78 s on 16 vCPUs (Intel Xeon).", "PBEsol search for the perfect crystal's volume, in the DFT code (2 atoms): 18 s on 8 vCPUs (Intel Xeon).", "PBEsol single points on r²SCAN's structures, in the DFT code (8 atoms): 29 s on 16 vCPUs (Intel Xeon).", "RPBE search for the perfect crystal's volume, in the DFT code (2 atoms): 19 s on 8 vCPUs (Intel Xeon).", "RPBE single points on r²SCAN's structures, in the DFT code (8 atoms): 22 s on 16 vCPUs (Intel Xeon).", "LDA search for the perfect crystal's volume, in the DFT code (2 atoms): 19 s on 8 vCPUs (Intel Xeon).", "LDA single points on r²SCAN's structures, in the DFT code (8 atoms): 25 s on 16 vCPUs (Intel Xeon)."]}